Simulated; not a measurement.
{"formula": "SrLa2P", "space_group": "R-3m", "property": "relaxed structure and formation energy", "method": {"name": "r²SCAN+rVV10", "program": "dft"}, "notes": ["A learned potential took the relaxation's first steps, and DFT finished it. No distortion of lower symmetry was looked for, except any that an order of spins or orbitals brings, so the crystal may be unstable against one.", "The hull is built from a list of measured and predicted phases of these elements, in the same method. Most of those were relaxed by a learned potential and then loosely by DFT, which in a few left the potential's cell as it was.", "The states at the Fermi level are averaged over about 0.1 eV.", "Our list of phases has no other structure of this formula, so none was compared."], "caution": "Some of these results are doubtful; see the notes after them.", "values": {"formation_energy_eV_per_atom": -0.845, "energy_above_hull_meV_per_atom": 70, "cohesive_energy_eV_per_atom": 4.33, "band_gap_eV": 0.0, "states_at_fermi_level_per_eV_per_atom": 1.18, "unenhanced_sommerfeld_coefficient_mJ_per_K2_per_mol_of_atoms": 2.78, "density_g_per_cm3": 4.16, "volume_Å3_per_atom": 39.51, "magnetic_order": "antiferromagnetic", "kind_of_order_is_decided_in_this_method": true, "net_moment_μB_per_formula_unit": 0.0, "dimensions_of_bonding": 3, "is_polar": false, "nearest_neighbours_Å": {"La–P": 2.92, "Sr–Sr": 4.17}, "neighbours": {"Sr": "6 Sr at 4.17 Å and 6 La at 4.33 Å [cuboctahedron]", "La": "3 P at 2.92 Å, 9 La (3 at 4.09 and 6 at 4.17 Å) and 3 Sr at 4.33 Å", "P": "6 La at 2.92 Å [PLa₆ octahedron]"}, "lowest_mixture_of_other_formulas": [{"formula": "La6P5", "space_group": "C2/m", "share_of_atoms": 0.55, "formation_energy_eV_per_atom": -1.663, "structure_is_from": "Alexandria"}, {"formula": "Sr", "share_of_atoms": 0.25}, {"formula": "La", "share_of_atoms": 0.2}], "energy_above_that_mixture_meV_per_atom": 70}, "structure": {"cell": {"a": 4.168, "c": 31.509}, "sites": [["Sr", "3a", 0, 0, 0], ["La", "6c", 0, 0, 0.2192], ["P", "3b", 0, 0, 0.5]], "relaxed_in": "r²SCAN+rVV10", "before_relaxation": {"source": "a calculated one from the Alexandria database", "space_group": "R-3m", "cell": {"a": 4.145, "c": 31.739}, "sites": [["Sr", "3a", 0, 0, 0], ["La", "6c", 0, 0, 0.2182], ["P", "3b", 0, 0, 0.5]]}}, "notes_on_the_results": {"notes": ["Through its 3 P, La shares edges with 3 La, and corners with 9 La (La–P–La 91 to 180°). That count leaves out Sr.", "The formation energy is relative to fcc Sr (ferromagnetic in r²SCAN+rVV10, unlike the real metal; the moments lower that metal by about 8 meV per Sr atom), double hcp La and black P (measured enthalpies usually start from red P or else from white P, which lies higher).", "Only some starts reach its moments, and DFT often gives such a metal moments that the real one lacks, so this one's may not be real."], "on_the_method": {"known_error": "On compounds with a large volume per atom in our tests, it missed measured formation enthalpies by 0.06 eV per atom and volumes by 1.7% on average. Its competing phases and elements may have used any of our builds. Put on one zero, their energies agreed within 0.13 meV per atom in nine of ten, but about one magnetic run in fifty ended in another state."}}, "run_times": {"relaxation_and_ground_state": ["The learned potential PET-MAD, first guess at the structure, which DFT may not use (4 atoms): 10 s on 4 vCPUs (AMD EPYC).", "r²SCAN+rVV10 single point, 6 runs (4 atoms): from 8 s (338 k-points, spin-polarised, light settings) to 40 s (64 k-points, spin-polarised) on 4 vCPUs, summing to 1.8 min.", "r²SCAN+rVV10 single point, 4 runs (8 atoms, spin-polarised, light settings): from 10 s (169 k-points) to 31 s (196 k-points) on 16 vCPUs (Intel Xeon), summing to 70 s.", "r²SCAN+rVV10 relaxation, 4 runs (4 atoms): from 35 s (1,728 k-points, 4 steps) to 47 s (1,728 k-points, spin-polarised, 4 steps) on 16 vCPUs (Intel Xeon), summing to 2.7 min.", "r²SCAN+rVV10 relaxation (4 atoms, 338 k-points, 5 steps): 18 s on 4 vCPUs (Intel Xeon).", "r²SCAN+rVV10 single point with band energies (4 atoms, 1,728 k-points, bands at 180 k-points, spin-polarised): 34 s on 16 vCPUs (AMD EPYC).", "Together these used 80 vCPU-minutes."]}}